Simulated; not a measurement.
{"formula": "CH6MnN10", "space_group": "P2_1/c", "property": "Bader charges", "method": {"name": "r²SCAN+rVV10, with Bader's analysis of the density", "program": "our DFT code", "known_error": "In our tests on over 100 crystals, our DFT code's and VASP's mean charges of an element differed by 0.01 e in the median, and by about 0.3 e at most, in perchlorates, where our DFT code's match a calculation with all the electrons."}, "notes": ["Sites are numbered by element in the order of the structure's list, and are given only where an element's atoms differ by 0.05 e or more.", "A Bader charge is not an oxidation state: in a salt it's usually smaller, and in an alloy it also counts how the atoms share the space.", "Our own script averages the atoms' charges, and gives any maximum of the density on a bond between two like atoms of a non-metal or metalloid to those atoms.", "The remaining notes are on the crystal's structure and ground state.", "r²SCAN makes azides too stable beside N₂. So an azide can seem stable though the real one would release energy by giving off N₂.", "Without a U, the gap in r²SCAN+rVV10 of a compound with moments on an open d shell can be several times too narrow.", "r²SCAN+rVV10 can choose the wrong magnetic order, or give one to a crystal that really has none."], "caution": "The crystal's structure or ground state is in some doubt; see the notes after the results.", "values": {"mean_charges_e": {"Mn": 1.56, "C": 0.27, "N": -0.35, "H": 0.29}, "charges_of_unlike_sites_e": {"N1": -0.29, "N2": -0.21, "N3": -0.31, "N4": -0.31, "N5": -1.14, "N6": -0.21, "N7": -0.29, "N8": -0.34, "N9": -0.26, "N10": -0.2, "H1": 0.49, "H2": 0.5, "H3": 0.5, "H4": 0.06, "H5": 0.07, "H6": 0.1}, "mean_basin_volumes_Å3": {"Mn": 9.6, "C": 9.8, "N": 14.1, "H": 4.6}}, "structure": {"cell": {"a": 8.789, "b": 7.275, "c": 12.279, "beta": 103.11}, "sites": [["Mn", "4e", 0.2286, 0.2438, 0.1775], ["C", "4e", 0.3045, 0.7146, 0.9491], ["N", "4e", 0.0205, 0.0894, 0.1918], ["N", "4e", 0.0266, 0.54, 0.2312], ["N", "4e", 0.0746, 0.0134, 0.655], ["N", "4e", 0.1626, 0.197, 0.0007], ["N", "4e", 0.1916, 0.7373, 0.5179], ["N", "4e", 0.23, 0.21, 0.9288], ["N", "4e", 0.2978, 0.2208, 0.857], ["N", "4e", 0.3673, 0.5049, 0.692], ["N", "4e", 0.4202, 0.0802, 0.6615], ["N", "4e", 0.4743, 0.543, 0.7651], ["H", "4e", 0.0975, 0.6687, 0.4706], ["H", "4e", 0.1495, 0.6491, 0.0522], ["H", "4e", 0.2454, 0.6532, 0.5835], ["H", "4e", 0.2476, 0.6243, 0.8815], ["H", "4e", 0.3424, 0.6595, 0.4152], ["H", "4e", 0.4041, 0.6459, 0.0019]], "relaxed_in": "r²SCAN+rVV10", "starting_structure": "a measured one from the Crystallography Open Database"}, "ground_state": {"method": "r²SCAN+rVV10", "program": "our DFT code", "energy_above_hull_meV_per_atom": 301, "magnetic_order": "antiferromagnetic"}, "notes_on_the_results": {"notes": ["The remaining notes are on the crystal's structure and ground state.", "Its volume ends 7% smaller than in the measured structure from which it began."]}, "run_times": {"this_property": ["Our DFT code, r²SCAN+rVV10 single point with Bader charges (72 atoms, 60 k-points, spin-polarised): 2.7 min on 16 vCPUs (AMD EPYC)."]}}